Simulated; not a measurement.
{"formula": "V8Fe", "space_group": "I4/mmm", "property": "magnetic ordering temperature, exchange couplings and magnons", "method": {"name": "r²SCAN linear response, with a classical Monte Carlo", "program": "The DFT code and UppASD 6.0.2"}, "notes": ["The spins are turned slightly, with all the electrons free to relax, and the energy is mapped on E = −Σ J e·e over pairs of unit vectors, so a positive J favours parallel spins.", "The Curie–Weiss temperature is much rougher than an ordering temperature, and can have the wrong sign where couplings compete.", "A coupling's neighbours are the number of such pairs that an atom of its first site has, on average.", "An element's sites are numbered as they come in the structure.", "The remaining notes are on the crystal's structure and ground state.", "r²SCAN can give a metal moments that are too large, or that the real one lacks, and can choose the wrong order."], "caution": "Some of these results are doubtful; see the notes after them.", "values": {"curie_temperature_K": 246, "mean_field_temperature_K": 465, "curie_weiss_temperature_K": -628, "model_keeps_the_order": true, "magnon_bandwidth_meV": 543, "mean_spins_with_what_they_induce_μB": {"V1": 0.73, "Fe": 1.03}, "chief_couplings": [{"pair": "V1–Fe", "distance_Å": 2.53, "neighbours": 2, "spins": "opposed", "J_meV": -26.5}, {"pair": "V1–Fe", "distance_Å": 4.88, "neighbours": 2, "spins": "opposed", "J_meV": -3.5}, {"pair": "V1–Fe", "distance_Å": 5.15, "neighbours": 2, "spins": "opposed", "J_meV": -3.9}, {"pair": "V1–V1", "distance_Å": 2.62, "neighbours": 2, "spins": "parallel", "J_meV": -5.6}, {"pair": "V1–V1", "distance_Å": 2.91, "neighbours": 2, "spins": "parallel", "J_meV": -2.6}, {"pair": "V1–V1", "distance_Å": 2.95, "neighbours": 2, "spins": "parallel", "J_meV": -3.8}, {"pair": "V1–V1", "distance_Å": 4.12, "neighbours": 1, "spins": "parallel", "J_meV": -2.2}, {"pair": "V1–V1", "distance_Å": 4.92, "neighbours": 2, "spins": "parallel", "J_meV": -1.5}, {"pair": "V1–V1", "distance_Å": 4.92, "neighbours": 8, "spins": "parallel", "J_meV": 0.6}, {"pair": "V1–V1", "distance_Å": 5.9, "neighbours": 2, "spins": "parallel", "J_meV": -2.7}, {"pair": "Fe–Fe", "distance_Å": 2.95, "neighbours": 2, "spins": "parallel", "J_meV": 2.8}]}, "structure": {"cell": {"a": 8.884, "c": 2.951}, "sites": [["V", "8h", 0.3361, 0.3361, 0], ["V", "8i", 0.333, 0, 0], ["Fe", "2a", 0, 0, 0]], "relaxed_in": "r²SCAN", "starting_structure": "a calculated one from the Open Quantum Materials Database"}, "ground_state": {"method": "r²SCAN", "program": "dft", "energy_above_hull_meV_per_atom": null, "magnetic_order": "ferrimagnetic"}, "notes_on_the_results": {"notes": ["In this calculation it is a metal. The moment on V2 (0.23 μB) counts as induced, and not as a spin. Induced moments are by Hirshfeld's partitioning.", "All of one atom's couplings add up to: V1 +41.0, Fe +271 meV. In such a sum each counts as positive where it favours this order. The model fades them out between 12 and 24 Å, and each sum is of the faded ones, though the chief couplings are given whole. In the model, parallel spins lie 115 meV per spin above this order, with the structure held.", "In the model this order is stable against every small turn, so no spiral, canting or other order lies lower.", "Moments this small change their size as they turn, which the model leaves out, so the temperatures may be wrong by a factor of two or more. Couplings that oppose this order cancel 45% of those that favour it. The Monte Carlo's figure is sensitive to errors in that share. In a ferrimagnet the Curie–Weiss temperature describes only the susceptibility far above the transition, and says little about the transition itself.", "The magnons are from linear spin-wave theory without anisotropy, and the stiffness D of ħω = Dq² is 1070 meV Å², the geometric mean of three principal values that run from 820 to 1800. That is an exchange stiffness A of 7.0 pJ/m. But the long waves depend too much on distant couplings for that to be given as a value. The higher magnons would be broadened by the electrons' spin flips. The model holds these small moments at a fixed size, so its magnons may be far off.", "The response is on a k-mesh of 1,029 points, with a smearing of 0.1 eV.", "A metal's distant couplings converge slowly. In our test on 142 metals of up to 16 atoms, by the force theorem, a k-mesh 1.5 times as fine, with the couplings faded out by 36 Å, changed the mean-field temperature by a median 1%. It changed those stiffnesses and magnon speeds that we would give as values by a median 3%, and one in ten by over 14%, and it reversed the order's stability against small turns in 9 of the metals.", "The remaining notes are on the crystal's structure and ground state.", "The energy above the hull isn't given, since it didn't pass our checks."]}, "run_times": {"this_property": ["r²SCAN single point (9 atoms, 135 k-points, spin-polarised, light settings): 22 s on 4 vCPUs (AMD EPYC).", "r²SCAN single point with exchange couplings (9 atoms, 1,029 k-points, spin-polarised): 15 min on 8 vCPUs (Intel Xeon).", "UppASD, classical Heisenberg Monte Carlo temperature scan with the model's ground state and spin waves (5 spins and 6,230 couplings per cell, supercells of some thousands of spins): 9.5 min on 4 vCPUs (AMD EPYC).", "Together these used 2.7 vCPU-hours."]}}